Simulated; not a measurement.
{"formula": "HoPO4", "space_group": "I4_1/amd", "property": "relaxed structure and ground state", "method": {"name": "B3LYP", "program": "our DFT code", "in_general": "The crystal is relaxed with density functional theory in our DFT code, a plane-wave PAW code, using B3LYP, a hybrid functional that was fitted to molecules, with a fifth of exact exchange, with spin. DFT starts from a learned potential's guess (PET-MAD or PET-OMat) where that lies near the starting structure, and from the starting structure too where the guess goes far. A few collinear magnetic orders are tried wherever a moment survives, and the relaxation keeps the starting symmetry unless such an order lowers it. All this is at 0 K, for perfectly ordered crystals, without zero-point energy, spin–orbit coupling, a Hubbard U or long-range dispersion forces. Here r²SCAN relaxes each crystal first and searches its magnetic orders. B3LYP then relaxes it again on a coarser k-mesh, and its energy is corrected to the usual mesh by the change that r²SCAN shows between the two. In HSE06, where we tested it, that leaves an error of about 2 meV per atom in an insulator, and up to 20 in a metal. Where both functionals give a crystal no moments and a gap of over 0.15 eV, and r²SCAN shows that the coarser mesh displaces its structure, that is corrected in the same way.", "caveats": ["Holding 4f in the core can leave false steps in formation energy against La and Lu, which keep it in the valence. We haven't measured them in B3LYP. A frozen 4f shell overstates the lanthanides' contraction. In our r²SCAN tests against measured cells, insulators' volumes were typically 2% too large with Pr or Nd and 1 to 2% too small with Dy to Tm, against 0.5% too large with Y, La or Lu.", "Our PAW files hold the 4f electrons of Ho in the core, as those of a trivalent ion, so its 4f moments and levels are left out unless a method treats that shell by name."]}, "notes": ["Ho is calculated as trivalent, with its 4f electrons held in the core, so their moment and levels are left out. Its PAW file is pslibrary's, regenerated by Quantum ESPRESSO 7.5's atomic code with an added f projector that was set by agreement with VASP.", "Holding 4f in the core can leave false steps in formation energy against La and Lu, which keep it in the valence. We haven't measured them in B3LYP. A frozen 4f shell overstates the lanthanides' contraction. In our r²SCAN tests against measured cells, insulators' volumes were typically 2% too large with Pr or Nd and 1 to 2% too small with Dy to Tm, against 0.5% too large with Y, La or Lu."], "structure": {"origin_choice": 2, "cell": {"a": 6.925, "c": 6.04}, "sites": [["Ho", "4a", 0, 0.75, 0.125], ["P", "4b", 0, 0.25, 0.375], ["O", "16h", 0, 0.0762, 0.2152]], "relaxed_in": "B3LYP", "starting_structure": "a measured one from the Crystallography Open Database", "before_relaxation": {"space_group": "I4_1/amd", "origin_choice": 2, "cell": {"a": 6.877, "c": 6.018}, "sites": [["Ho", "4a", 0, 0.75, 0.125], ["P", "4b", 0, 0.25, 0.375], ["O", "16h", 0, 0.0757, 0.2165]]}}, "values": {"volume_Å3_per_atom": 12.07, "density_g_per_cm3": 5.96, "formation_energy_eV_per_atom": -3.275, "band_gap_eV": 8.2, "least_direct_gap_eV": 8.2, "magnetic_order_without_4f_moments": "none"}, "measured": ["Measured at an unlisted temperature: a = 6.877 Å and c = 6.018 Å (Ni et al., American Mineralogist 80, 21, 1995; COD 9001657). The relaxed volume is 1.8% larger. In the measured cell, the relaxed fractional coordinates put every atom within 0.01 Å of its measured place."], "notes_on_the_results": {"notes": ["Relaxed HoPO₄: space group I4_1/amd, 12 atoms in the primitive cell, 12.07 Å³ per atom, 5.96 g/cm³", "Neighbours: Ho has 8 O (4 at 2.32 and 4 at 2.38 Å) [distorted HoO₈ triangular dodecahedron]. P has 4 O at 1.54 Å. O has 1 P at 1.54 Å and 2 Ho at 2.32 and 2.38 Å. The shortest Ho–Ho distance is 3.78 Å.", "Formation energy: −3.275 eV per atom, from hcp Ho (space group P6_3/mmc, with weak antiferromagnetic 5d moments in B3LYP), black P (space group Cmce; measured enthalpies start from red P or else from white P, which lies higher) and O₂ molecules.", "Magnetism: no moments. Ho's 4f moment is left out, since its 4f electrons are held in the core.", "r²SCAN had relaxed the crystal to 11.76 Å³ per atom.", "Band gap (B3LYP): 8.20 eV, direct, at Γ. On this structure r²SCAN's gap is 6.72 eV, and direct."]}, "run_times": {"this_calculation": ["Our DFT code, r²SCAN single point, 4 runs (12 atoms): from 8 s (256 k-points) to 20 s (4×4×4 k-mesh, spin-polarised) on 4 vCPUs (Intel Xeon), summing to 54 s.", "Our DFT code, r²SCAN relaxation (12 atoms, 4×4×4 k-mesh, 6 steps): 21 s on 4 vCPUs (Intel Xeon).", "Our DFT code, B3LYP relaxation (12 atoms, 3×3×3 k-mesh, 6 steps): 32 s on 16 vCPUs (AMD EPYC).", "Our DFT code, r²SCAN single point with band energies, 3 runs (12 atoms, 4×4×4 k-mesh): from 11 s (bands at 60 k-points) to 14 s (bands at 16 k-points) on 4 vCPUs (Intel Xeon), summing to 36 s.", "Our DFT code, B3LYP single point with band energies (12 atoms, 32 k-points, bands at 2 k-points): 28 s on 16 vCPUs (Intel Xeon).", "Together these used 23 vCPU-minutes."]}}